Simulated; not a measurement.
{"formula": "C10H10BrO5P", "space_group": "P-1", "property": "electric field gradients and quadrupole couplings", "method": {"name": "r²SCAN+rVV10", "program": "dft", "known_error": "In our tests on 74 crystals, 83 quadrupole couplings of various elements lay typically 10% from the measured ones, and within 25% four times in five, though small ones can be far off."}, "notes": ["The gradients are for atoms at rest. Vzz is the tensor's principal value of largest size. A coupling is the size of eQVzz/h, for the isotope's tabulated quadrupole moment Q (Stone, IAEA, INDC(NDS)-0833, 2021). A site's number counts its element's sites in the structure's order.", "Our tests had no ²H. Where water or a CH₃, NH₃ or NH₄ group turns, a measured coupling is an average, and can be far smaller.", "The remaining notes are on the crystal's structure and ground state.", "In a crystal of molecules, the gap in r²SCAN+rVV10 was typically 35 to 45% narrower than by G₀W₀ in our tests."], "caution": "Some of these results are doubtful; see the notes after them.", "structure": {"cell": {"a": 7.07, "b": 7.77, "c": 10.569, "alpha": 68.85, "beta": 83.3, "gamma": 84.66}, "sites": [["C", "2i", 0.0175, 0.109, 0.1736], ["C", "2i", 0.076, 0.7078, 0.4533], ["C", "2i", 0.0886, 0.752, 0.5699], ["C", "2i", 0.0839, 0.2639, 0.3388], ["C", "2i", 0.1345, 0.2107, 0.2302], ["C", "2i", 0.2323, 0.7063, 0.3617], ["C", "2i", 0.2674, 0.7981, 0.59], ["C", "2i", 0.3288, 0.2494, 0.1617], ["C", "2i", 0.4072, 0.7491, 0.3868], ["C", "2i", 0.4255, 0.7959, 0.4998], ["H", "2i", 0.0607, 0.3269, 0.5653], ["H", "2i", 0.0831, 0.9777, 0.7484], ["H", "2i", 0.111, 0.4326, 0.9087], ["H", "2i", 0.1108, 0.0199, 0.1305], ["H", "2i", 0.1936, 0.3318, 0.364], ["H", "2i", 0.2186, 0.6729, 0.2722], ["H", "2i", 0.2874, 0.8297, 0.6787], ["H", "2i", 0.3892, 0.8436, 0.9709], ["H", "2i", 0.4372, 0.1715, 0.4818], ["H", "2i", 0.451, 0.6125, 0.8557], ["P", "2i", 0.1167, 0.7381, 0.9627], ["O", "2i", 0.0252, 0.3359, 0.9077], ["O", "2i", 0.226, 0.5875, 0.9211], ["O", "2i", 0.2485, 0.8557, 1.0023], ["O", "2i", 0.3998, 0.1729, 0.082], ["O", "2i", 0.4183, 0.3687, 0.1929], ["Br", "2i", 0.3759, 0.2576, 0.7343]], "relaxed_in": "r²SCAN+rVV10", "starting_structure": "a measured one from the Crystallography Open Database"}, "values": {"sites": {"C1": {"Vzz_1e21_V_per_m2": -1.12, "asymmetry": 0.67}, "C2": {"Vzz_1e21_V_per_m2": 3.2, "asymmetry": 0.1}, "C3": {"Vzz_1e21_V_per_m2": 2.45, "asymmetry": 0.34}, "C4": {"Vzz_1e21_V_per_m2": 3.54, "asymmetry": 0.27}, "C5": {"Vzz_1e21_V_per_m2": -1.53, "asymmetry": 0.81}, "C6": {"Vzz_1e21_V_per_m2": 2.73, "asymmetry": 0.25}, "C7": {"Vzz_1e21_V_per_m2": 3.0, "asymmetry": 0.07}, "C8": {"Vzz_1e21_V_per_m2": 3.52, "asymmetry": 0.92}, "C9": {"Vzz_1e21_V_per_m2": -3.56, "asymmetry": 0.34}, "C10": {"Vzz_1e21_V_per_m2": 2.55, "asymmetry": 0.21}, "H1": {"Vzz_1e21_V_per_m2": 2.8, "asymmetry": 0.07, "isotope": "2H", "quadrupole_coupling_size_MHz": 0.193, "highest_NQR_line_MHz": 0.148}, "H2": {"Vzz_1e21_V_per_m2": 2.76, "asymmetry": 0.02, "isotope": "2H", "quadrupole_coupling_size_MHz": 0.191, "highest_NQR_line_MHz": 0.144}, "H3": {"Vzz_1e21_V_per_m2": 2.4, "asymmetry": 0.13, "isotope": "2H", "quadrupole_coupling_size_MHz": 0.166, "highest_NQR_line_MHz": 0.13}, "H4": {"Vzz_1e21_V_per_m2": 2.6, "asymmetry": 0.03, "isotope": "2H", "quadrupole_coupling_size_MHz": 0.18, "highest_NQR_line_MHz": 0.136}, "H5": {"Vzz_1e21_V_per_m2": 2.77, "asymmetry": 0.07, "isotope": "2H", "quadrupole_coupling_size_MHz": 0.191, "highest_NQR_line_MHz": 0.147}, "H6": {"Vzz_1e21_V_per_m2": 2.82, "asymmetry": 0.06, "isotope": "2H", "quadrupole_coupling_size_MHz": 0.195, "highest_NQR_line_MHz": 0.149}, "H7": {"Vzz_1e21_V_per_m2": 2.98, "asymmetry": 0.07, "isotope": "2H", "quadrupole_coupling_size_MHz": 0.206, "highest_NQR_line_MHz": 0.158}, "H8": {"Vzz_1e21_V_per_m2": 2.26, "asymmetry": 0.14, "isotope": "2H", "quadrupole_coupling_size_MHz": 0.156, "highest_NQR_line_MHz": 0.122}, "H9": {"Vzz_1e21_V_per_m2": 2.89, "asymmetry": 0.07, "isotope": "2H", "quadrupole_coupling_size_MHz": 0.2, "highest_NQR_line_MHz": 0.153}, "H10": {"Vzz_1e21_V_per_m2": 2.71, "asymmetry": 0.13, "isotope": "2H", "quadrupole_coupling_size_MHz": 0.187, "highest_NQR_line_MHz": 0.147}, "P": {"Vzz_1e21_V_per_m2": -3.48, "asymmetry": 0.34}, "O1": {"Vzz_1e21_V_per_m2": 11.1, "asymmetry": 0.86, "isotope": "17O", "quadrupole_coupling_size_MHz": 6.88, "highest_NQR_line_MHz": 1.86}, "O2": {"Vzz_1e21_V_per_m2": 7.63, "asymmetry": 0.65, "isotope": "17O", "quadrupole_coupling_size_MHz": 4.73, "highest_NQR_line_MHz": 1.32}, "O3": {"Vzz_1e21_V_per_m2": 11.3, "asymmetry": 0.72, "isotope": "17O", "quadrupole_coupling_size_MHz": 6.97, "highest_NQR_line_MHz": 1.93}, "O4": {"Vzz_1e21_V_per_m2": -13.5, "asymmetry": 0.36, "isotope": "17O", "quadrupole_coupling_size_MHz": 8.33, "highest_NQR_line_MHz": 2.44}, "O5": {"Vzz_1e21_V_per_m2": 13.4, "asymmetry": 0.26, "isotope": "17O", "quadrupole_coupling_size_MHz": 8.29, "highest_NQR_line_MHz": 2.46}, "Br": {"Vzz_1e21_V_per_m2": 74.1, "asymmetry": 0.1, "Vzz_axis": "towards a neighbouring C", "isotope": "79Br", "quadrupole_coupling_size_MHz": 553, "highest_NQR_line_MHz": 277}}}, "ground_state": {"method": "r²SCAN+rVV10", "program": "dft", "energy_above_hull_meV_per_atom": 172, "magnetic_order": "none"}, "notes_on_the_results": {"notes": ["By Löwdin's projections, Br's p orbital along the axis of Vzz holds 1.18 electrons, and the two across it 1.93 each on average. These counts move charge from anions to cations, so they compare only between sites with like neighbours, and to about 0.03 electron. In our tests such counts followed large changes of a gradient, but not always those of about 10%.", "Where the asymmetry is near 1, Vzz's sign and axis say little."]}, "run_times": {"this_property": ["r²SCAN+rVV10 single point with electric field gradients (54 atoms, 90 k-points): 22 s on 16 vCPUs (AMD EPYC).", "r²SCAN+rVV10 single point (54 atoms, 90 k-points): 41 s on 16 vCPUs (AMD EPYC).", "Together these used 17 vCPU-minutes."]}}